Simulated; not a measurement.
{"formula": "Ba5Ga6O14", "space_group": "Cmc2_1", "property": "band gap", "method": {"name": "HSE06, without phonons or spin–orbit coupling, but for the values that name the coupling", "program": "dft"}, "notes": ["Coordinates of k are in the reciprocal axes of the conventional cell."], "structure": {"cell": {"a": 12.083, "b": 11.72, "c": 11.445}, "sites": [["Ba", "4a", 0, 0.0113, 0], ["Ba", "8b", 0.1433, 0.3345, 0.0407], ["Ba", "8b", 0.1539, 0.3652, 0.4706], ["Ga", "4a", 0, 0.1987, 0.2796], ["Ga", "4a", 0, 0.4922, 0.7584], ["Ga", "8b", 0.1364, 0.1545, 0.7362], ["Ga", "8b", 0.2413, 0.0959, 0.2573], ["O", "4a", 0, 0.1615, 0.6653], ["O", "4a", 0, 0.1936, 0.1234], ["O", "4a", 0, 0.355, 0.3132], ["O", "4a", 0, 0.494, 0.5995], ["O", "8b", 0.128, 0.4428, 0.8367], ["O", "8b", 0.127, 0.1434, 0.3569], ["O", "8b", 0.1504, 0.151, 0.8935], ["O", "8b", 0.2056, 0.0261, 0.6616], ["O", "8b", 0.2183, 0.2764, 0.6709]], "relaxed_in": "r²SCAN", "starting_structure": "a calculated one from the Materials Project"}, "values": {"band_gap_eV": 4.57, "gap_type": "indirect", "valence_top_at": "zone-boundary point k = (1, 0, 0)", "conduction_bottom_at": "Γ", "least_direct_gap_eV": 4.64, "least_direct_gap_at": "Γ", "band_gap_with_spin_orbit_eV": 4.56}, "ground_state": {"method": "r²SCAN", "program": "dft", "energy_above_hull_meV_per_atom": 42, "band_gap_eV": 3.52, "magnetic_order": "none"}, "notes_on_the_results": {"notes": ["The gap with spin–orbit coupling is HSE06's, less the 0.01 eV that the coupling takes from the gap in r²SCAN on this structure."], "on_the_method": {"known_error": "In our tests on crystals other than halides to which it gave 4 to 6 eV, HSE06 missed 14 measured band gaps by 0.4 eV on average, nearly always too narrow, and 28 edges of absorption by as much, either way."}}, "run_times": {"this_property": ["HSE06 single point with band energies (50 atoms, 8 k-points, bands at 4 k-points): 1.9 min on 32 vCPUs (Intel Xeon).", "r²SCAN+SOC single point with band energies (50 atoms, 16 k-points, with a search for the band edges over many further k-points): 8.2 min on 16 vCPUs (AMD EPYC).", "Together these used 3.2 vCPU-hours.", "Of these, the runs added for a study of the band edges with spin–orbit coupling (methods run: r²SCAN+SOC) used 2.2 vCPU-hours.", "A calculation may also rest on runs that weren't added for it."]}}